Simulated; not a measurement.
{"step": "iPr-amd* + HCOOH* → HiPr-amd* + HCOO*", "abbreviations": {"HiPr-amd": "N,N'-diisopropylacetamidine, C8H18N2", "iPr-amd": "N,N'-diisopropylacetamidinate, C8H17N2"}, "face": "Cu(111)", "about": "Part of a network of reactions for the thermal atomic layer deposition of Cu on itself. The slab was cut from the crystal at rev-vdW-DF2's lattice (a = 3.608 Å), and is 6.2 Å thick, with its lowest 50% of atoms held. In rev-vdW-DF2's tests of this slab with Cl, CO and an adatom, a finer k-mesh than the energies' moved an energy of adsorption by up to 0.02 eV (1.4%), a wider cell (where the site was the same) by 0.03 eV (2.2%), and more held layers by 0.04 eV (3.0%), where the percentages are of those energies' mean size.", "method": "Plane-wave PAW DFT in our DFT code. rev-vdW-DF2 made the structures and vibrations, from starts that learned potentials proposed, and r²SCAN+rVV10, optB88-vdW and RPBE are single points on those structures. optB88-vdW is close kin to rev-vdW-DF2, so their agreement shows little, and RPBE has no dispersion, so it binds large fragments too weakly. A star marks what is adsorbed. Each fragment is alone in its cell on a clean face, where a film that grows is crowded and rough. Energies are electronic, with no zero-point energy unless they say so. The slab is Cu100, with its lowest 50 atoms held, in a cell of 1.41 nm² by 25 Å, with a dipole correction. Its k-mesh is 2×2 shifted for structures and 3×3 shifted for energies, which are extrapolated from a Gaussian smearing of 0.2 eV. Each energy had a search for lower electronic states. rev-vdW-DF2's also tested for a magnet, and the other methods have spin only where it found one. Wavenumbers are with the slab held still, so by the reduced mass the stretch of a bond to one of its atoms is too low, by up to about half where that atom is much the lighter. Reactants and products are each at their lowest found, and apart, from runs that aren't among those timed here. Atoms count as bonded within 1.22 times the sum of their covalent radii plus 0.1 Å, and hollows of different stacking aren't told apart.", "search": "The learned potential PET-MAD began 18 scans and 40 guesses with the bonds half made, and refined the lowest, which it also tried at 24 other places. Another learned potential climbed from 32 copies of the lowest tops. DFT tried 3 of the lowest paths, and a lower one may exist. Moves between sites and conformers are taken to be faster than the step. One calculator jumped between all these structures, which is the likely cause of any warning on its trajectory's energy.", "known_errors": ["Against 15 barriers of small molecules on Ru, Rh, Ir and NiAl, derived from measurements (three are those of functionals that match molecular beams, one of them RPBE), the mean absolute error was 0.41 eV (46% of the mean size) in rev-vdW-DF2, 0.50 (55%) in r²SCAN+rVV10, 0.35 (39%) in optB88-vdW and 0.16 (18%) in RPBE. On average rev-vdW-DF2 put the 7 from the gas 0.56 eV (77%) too low, the 5 splittings on the surface 0.29 eV (31%) too low and the 3 recombinations 0.28 eV (22%) too high. In rev-vdW-DF2, 29 differences between them of over 0.2 eV (0.87 on average) were 58% off, and 86% had the right sign. So rev-vdW-DF2 missed our pass mark (0.2 eV and 25%, with differences under 50% off and 85% right in sign). RPBE met it. Trends between faces are barely tested. No measured case had a halogen, a precursor or a large ligand, or was on Mo or a silicide.", "A random 162 steps were searched again on PET-MAD alone, about three times as hard and from another seed. In rev-vdW-DF2 its top was over 0.1 eV lower (about 14% of a typical barrier) in 24, and that much higher in 11. Only 10 of the lower ones were converged saddles that lead to the products, and those were at most 0.5 eV lower.", "As a test of the program alone, VASP made r²SCAN+rVV10 single points on the same structures for 1099 steps of smaller fragments without spin. Its barriers differed from our DFT code's by a mean 0.004 eV (0.6% of their mean size), and by at most 0.03."], "outcome": "The top is a saddle that was converged on DFT's forces, with a negative curvature along its mode. DFT relaxations from its two sides gave the structures before and after it. Those could stop at 0.05 eV/Å, so either may be a shelf and no true minimum.", "top_above_the_reactants_eV": {"rev-vdW-DF2": 0.11, "r²SCAN+rVV10": 0.08, "optB88-vdW": 0.07, "RPBE": 0.5, "range": "0.43 eV, 226% of their mean size (0.04 eV without RPBE)"}, "reaction_energy_eV": {"rev-vdW-DF2": -0.55, "r²SCAN+rVV10": -0.57, "optB88-vdW": -0.61, "RPBE": -0.71, "range": "0.16 eV, 26% of their mean size (0.06 eV without RPBE)", "signs": "agree"}, "rates": {"about": "By transition-state theory, at kT/h over the highest in free energy of the top and the two sides, with no tunnelling, diffusion or count of equivalent paths. Where two fragments meet, a constant is per site, and is to be multiplied by both coverages. The adsorbate's atoms vibrate harmonically on a rigid slab, with imaginary modes and those under 50 cm⁻¹ raised to that, which understates the entropy of what is loosely bound.", "°C": [200, 300, 400], "forward": {"rev-vdW-DF2_zero_point_change_to_the_top_eV": -0.08, "rev-vdW-DF2_prefactor_over_the_top_at_300_°C_per_s": "2.7e+11", "log10_rate_constant_per_s": {"rev-vdW-DF2": [11.2, 11.2, 11.2], "r²SCAN+rVV10": [11.4, 11.4, 11.4], "optB88-vdW": [11.6, 11.6, 11.5], "RPBE": [7.1, 7.8, 8.3], "range": [4.5, 3.8, 3.2], "range_without_RPBE": [0.4, 0.4, 0.3]}}, "backward": {"rev-vdW-DF2_zero_point_change_to_the_top_eV": -0.12, "rev-vdW-DF2_prefactor_over_the_top_at_300_°C_per_s": "4.9e+11", "log10_rate_constant_per_s": {"rev-vdW-DF2": [5.9, 6.9, 7.6], "r²SCAN+rVV10": [6.0, 7.0, 7.7], "optB88-vdW": [5.7, 6.8, 7.5], "RPBE": [0.2, 2.2, 3.6], "range": [5.8, 4.8, 4.1], "range_without_RPBE": [0.3, 0.2, 0.2]}}}, "in_rev-vdW-DF2": {"apart": {"iPr-amd*": "N to 1 Cu (×2)", "HCOOH*": "O to 1 Cu", "HiPr-amd*": "N to 1 Cu", "HCOO*": "O to 1 Cu (×2)"}, "along_the_path": {"before": {"eV_against_the_top_on_the_structures_mesh": -0.04, "parting_O31–H32_Å": 1.03, "forming_N17–H32_Å": 1.78, "bonded": "N to 1 Cu (×2)"}, "top": {"eV_against_the_top_on_the_structures_mesh": 0.0, "parting_O31–H32_Å": 1.18, "forming_N17–H32_Å": 1.39, "bonded": "N to 1 Cu (×2); O to 1 Cu"}, "after": {"eV_against_the_top_on_the_structures_mesh": -0.27, "parting_O31–H32_Å": 1.83, "forming_N17–H32_Å": 1.05, "bonded": "N to 1 Cu (×2); O to 2 Cu"}}, "at_the_top": {"bonds_to_the_slab_Å": {"N6–Cu(s)": [2.02], "N17–Cu(s)": [2.11], "O28–Cu(s)": [2.19]}, "own_bonds_Å": {"C1–C5": 1.51, "C5–N6": 1.3, "N6–C7": 1.49, "C7–C9": 1.53, "C7–C13": 1.53, "C5–N17": 1.4, "N17–C18": 1.5, "C18–C20": 1.52, "C18–C24": 1.53, "O28–C29": 1.25, "C29–O31": 1.29, "O31–H32": 1.18}, "bader_charge_e": -0.57, "bader_charges_e": {"C1": 0.01, "C5": 0.97, "N6": -1.11, "C7": 0.32, "C9": 0.02, "C13": 0.02, "N17": -1.04, "C18": 0.32, "C20": 0.0, "C24": 0.01, "O28": -1.18, "C29": 1.58, "O31": -1.15}, "work_function_eV": {"clean": 5.04, "with_it": 3.83}, "d_band_centre_of_the_bonded_atoms_when_clean_eV": -2.45, "largest_move_of_a_slab_atom_Å": 0.32, "wavenumbers_cm-1": "738i 40 47 55 65 91 98 113 121 128 144 150 160 165 177 183 205 210 233 238 266 281 323 329 363 384 429 445 483 489 562 668 702 735 769 798 860 890 896 913 929 932 986 988 999 1011 1076 1110 1118 1128 1153 1161 1255 1260 1284 1292 1295 1313 1329 1334 1341 1347 1350 1355 1370 1400 1415 1416 1421 1426 1430 1432 1446 1450 1463 1524 1561 1619 2690 2797 2853 2917 2930 2938 2939 2961 2965 2973 2993 3002 3006 3012 3012 3019 3032 3141", "structure_Å": "C1 0.00 0.00 4.46; H2 1.02 -0.17 4.84; H3 -0.37 0.93 4.92; H4 -0.62 -0.82 4.80; C5 -0.01 0.13 2.95; N6 -0.59 -0.75 2.18; C7 -1.31 -1.93 2.73; H8 -1.65 -2.46 1.81; C9 -2.63 -1.58 3.44; H10 -2.49 -1.15 4.44; H11 -3.21 -0.88 2.84; H12 -3.22 -2.50 3.55; C13 -0.42 -2.96 3.43; H14 -0.96 -3.92 3.49; H15 -0.12 -2.68 4.45; H16 0.49 -3.13 2.84; N17 0.53 1.30 2.41; C18 1.60 1.92 3.26; H19 1.24 1.93 4.30; C20 1.83 3.39 2.93; H21 2.37 3.50 1.96; H22 2.49 3.84 3.69; H23 0.90 3.97 2.89; C24 2.90 1.13 3.21; H25 3.38 1.23 2.21; H26 3.62 1.52 3.95; H27 2.75 0.06 3.39; O28 -2.84 1.67 2.08; C29 -2.51 2.55 2.89; H30 -3.29 3.12 3.44; O31 -1.30 2.90 3.18; H32 -0.51 2.18 2.68; Cu(s) -0.64 -0.73 0.17; Cu(s) 0.65 1.48 0.31; Cu(s) -1.97 1.48 0.07"}}, "notes": ["Whatever has over nine atoms other than H is in a wider cell than the rest. Each energy is taken against its own cell's clean slab."], "run_times": ["a search for a fragment's poses with the learned potential PET-MAD (127 atoms): 1,920 s on 16 vCPUs (Intel Xeon).", "a search for a step's saddles with the learned potential PET-MAD (132 atoms): 2,045 s on 16 vCPUs (AMD EPYC).", "rev-vdW-DF2 search for a saddle and its ends in our DFT code, with the learned potential PET-MAD choosing the steps (132 atoms): 2,388 s on 16 vCPUs (Intel Xeon).", "rev-vdW-DF2 relaxation of a slab in our DFT code (100 atoms): 52 s on 16 vCPUs (AMD EPYC).", "rev-vdW-DF2 single point on a slab in our DFT code, with a search for lower electronic states, 2 runs (100 atoms): 39 to 812 s each on 16 vCPUs (AMD EPYC, Intel Xeon).", "r²SCAN+rVV10 single point on a slab in our DFT code, with a search for lower electronic states, 2 runs (100 to 132 atoms): 264 to 350 s each on 16 vCPUs (AMD EPYC).", "optB88-vdW single point on a slab in our DFT code, with a search for lower electronic states, 2 runs (100 to 132 atoms): 194 to 317 s each on 16 vCPUs (Intel Xeon).", "RPBE single point on a slab in our DFT code, with a search for lower electronic states, 2 runs (100 to 132 atoms): 101 to 118 s each on 16 vCPUs (AMD EPYC, Intel Xeon).", "searches for saddles and their ends with a learned potential, and not DFT (132 atoms): 19 s on one shared H100.", "a run of our DFT code that needed more memory (132 atoms): 673 s on 16 vCPUs (AMD EPYC).", "rev-vdW-DF2 single point on a slab in our DFT code, with a search for lower electronic states (132 atoms): 794 s on 32 vCPUs (Intel Xeon).", "rev-vdW-DF2 force constants of an adsorbate by finite differences in our DFT code, 6 runs (132 atoms): 1,270 to 3,933 s each on 16 vCPUs (AMD EPYC, Intel Xeon)."]}